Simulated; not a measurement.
{"formula": "RbNaLiAs", "space_group": "R3m", "property": "relaxed structure and formation energy", "method": {"name": "r²SCAN+rVV10", "program": "dft"}, "notes": ["A learned potential took the relaxation's first steps, and DFT finished it. No distortion of lower symmetry was looked for, except any that an order of spins or orbitals brings, so the crystal may be unstable against one.", "The hull is built from a list of measured and predicted phases of these elements, in the same method. Most of those were relaxed by a learned potential and then loosely by DFT, which in a few left the potential's cell as it was.", "The formation energy is relative to bcc Rb, bcc Na, bcc Li and grey As.", "Our list of phases has no other structure of this formula, so none was compared."], "caution": "Some of these results are doubtful; see the notes after them.", "structure": {"cell": {"a": 4.733, "c": 18.502}, "sites": [["Rb", "3a", 0, 0, 0], ["Na", "3a", 0, 0, 0.1822], ["Li", "3a", 0, 0, 0.4634], ["As", "3a", 0, 0, 0.7971]], "relaxed_in": "r²SCAN+rVV10", "before_relaxation": {"source": "a calculated one from the Alexandria database", "space_group": "R3m", "cell": {"a": 4.779, "c": 18.914}, "sites": [["Rb", "3a", 0, 0, 0], ["Na", "3a", 0, 0, 0.1822], ["Li", "3a", 0, 0, 0.4632], ["As", "3a", 0, 0, 0.7968]]}}, "values": {"formation_energy_eV_per_atom": -0.551, "energy_above_hull_meV_per_atom": 56, "cohesive_energy_eV_per_atom": 2.21, "band_gap_eV": 0.22, "gap_is_direct": false, "least_direct_gap_eV": 0.26, "density_g_per_cm3": 2.64, "volume_Å3_per_atom": 29.92, "magnetic_order": "none", "dimensions_of_bonding": 3, "is_polar": true, "nearest_neighbours_Å": {"Li–As": 2.73, "Na–As": 2.9, "Rb–Na": 3.37}, "neighbours": {"Rb": "4 Na (1 at 3.37 and 3 at 3.91 Å), 3 Li at 3.64 Å and 4 As (3 at 3.65 and 1 at 3.75 Å)", "Na": "3 As at 2.90 Å, 3 Li at 2.90 Å and 4 Rb (1 at 3.37 and 3 at 3.91 Å)", "Li": "3 As at 2.73 Å, 3 Na at 2.90 Å and 3 Rb at 3.64 Å", "As": "3 Li at 2.73 Å, 3 Na at 2.90 Å and 4 Rb (3 at 3.65 and 1 at 3.75 Å)"}, "lowest_mixture_of_other_formulas": [{"formula": "RbLi2As", "space_group": "Pmmn", "share_of_atoms": 0.5, "formation_energy_eV_per_atom": -0.704, "structure_is_by_analogy": true}, {"formula": "Na3As", "space_group": "P6_3/mmc", "share_of_atoms": 0.25, "formation_energy_eV_per_atom": -0.544, "structure_is_from": "the Materials Project"}, {"formula": "Rb2NaAs", "space_group": "P6_3/mmc", "share_of_atoms": 0.25, "formation_energy_eV_per_atom": -0.477, "structure_is_by_analogy": true}], "energy_above_that_mixture_meV_per_atom": 56}, "notes_on_the_results": {"notes": ["With a gap as narrow as this crystal's, r²SCAN+rVV10 can put the wrong valley lowest, as it does in Ge.", "Through its 3 As, Na shares edges with 3 Li, and corners with 6 Na (Na–As–Na 110°) and 3 Li. Through its 3 As, Li shares edges with 3 Na, and corners with 3 Na and 6 Li (Li–As–Li 120°). That count leaves out Rb.", "No moments survive from a start with parallel spins.", "The band gap is indirect, from the zone-boundary point k = (0, 0, 1.5) to Γ. The least direct gap lies at Γ. Here k is in the reciprocal axes of the conventional cell.", "In r²SCAN+rVV10, a gap as narrow as this crystal's is often half the real one, or less."], "on_the_method": {"known_error": "On compounds with a large volume per atom in our tests, it missed measured formation enthalpies by 0.06 eV per atom and volumes by 1.7% on average. Its competing phases and elements may have used any of our builds. Put on one zero, their energies agreed within 0.13 meV per atom in nine of ten, but about one magnetic run in fifty ended in another state."}}, "run_times": {"relaxation_and_ground_state": ["The learned potential PET-MAD, first guess at the structure, which DFT may not use (4 atoms): 9 s on 4 vCPUs (Intel Xeon).", "r²SCAN+rVV10 single point, 4 runs (4 atoms): from 5 s (108 k-points, light settings) to 8 s (108 k-points, spin-polarised, light settings) on 4 vCPUs (Intel Xeon), summing to 29 s.", "r²SCAN+rVV10 relaxation (4 atoms, 196 k-points, 4 steps): 10 s on 4 vCPUs (Intel Xeon).", "r²SCAN+rVV10 single point with band energies, 2 runs (4 atoms, 196 k-points): 7 s (bands at 12 k-points) and 15 s (bands at 152 k-points) on 4 vCPUs (Intel Xeon).", "Together these used 4.7 vCPU-minutes."]}}